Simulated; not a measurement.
{"formula": "BaMg10Al2", "space_group": "Fmmm", "property": "Bader charges", "method": {"name": "r²SCAN, with Bader's analysis of the density", "program": "our DFT code", "known_error": "In our tests on over 100 crystals, our DFT code's and VASP's mean charges of an element differed by 0.01 e in the median, and by about 0.3 e at most, in perchlorates, where our DFT code's match a calculation with all the electrons."}, "notes": ["A Bader charge is not an oxidation state: in a salt it's usually smaller, and in an alloy it also counts how the atoms share the space.", "Our own script averages the atoms' charges, and gives any maximum of the density on a bond between two like atoms of a non-metal or metalloid to those atoms.", "Electrons between the atoms, as in an electride, count as an atom's unless the density has a maximum there."], "caution": "Some of these results are doubtful; see the notes after them.", "values": {"mean_charges_e": {"Ba": 0.99, "Mg": null, "Al": -2.54}, "mean_basin_volumes_Å3": {"Ba": 30.1, "Mg": 15.6, "Al": 44.9}, "electrons_outside_the_atoms_per_formula_unit": null}, "structure": {"cell": {"a": 5.849, "b": 14.572, "c": 14.575}, "sites": [["Ba", "4a", 0, 0, 0], ["Mg", "8d", 0.25, 0, 0.25], ["Mg", "16m", 0, 0.1141, 0.3928], ["Mg", "16m", 0, 0.1809, 0.1736], ["Al", "8e", 0.25, 0.25, 0]], "relaxed_in": "r²SCAN", "starting_structure": "a calculated one from the Alexandria database"}, "ground_state": {"method": "r²SCAN", "program": "our DFT code", "energy_above_hull_meV_per_atom": 13, "magnetic_order": "none"}, "notes_on_the_results": {"notes": ["The density has maxima away from the nuclei, whose 3.39 electrons per formula unit belong to no atom.", "Some are so faint that a small change of the density could remove them. Mg has +0.75 e with them and about +0.41 without, so its charge is not settled.", "The basins leave out 11% of the cell, where the density is under 0.001 electrons per bohr³ or belongs to no atom."]}, "run_times": {"this_property": ["Our DFT code, r²SCAN single point with Bader charges (13 atoms, 320 k-points): 25 s on 16 vCPUs (AMD EPYC)."]}}